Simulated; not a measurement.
{"material": "Fm-3m ErAs(100) on Immm Nb₃B₄(001)", "family": "joints between two conductors", "design": {"substrate": "Nb3B4", "film": "ErAs", "fit": 1}, "method": "One abrupt interface between two stoichiometric slabs in vacuum, at 0 K, with the film strained to the substrate. Indices are on the axes of each space group's standard setting. Each crystal was relaxed beforehand in r²SCAN+rVV10 in VASP. The learned potential PET-MAD ranked its faces and endings, and with D3 chose the arrangement, and but for magnetic metals and some other magnets set the film's thinning and inner displacements and each slab's far face, which DFT holds as they are. r²SCAN+rVV10 in our DFT code (PAW, 480 eV, dipole correction) relaxed up to 6 Å on each side of the interface, and the same atoms of each slab alone, for up to three pairs of endings. The values are those of the pair with the highest work of separation less the cost of its two cuts, which is the potential's less what the bare slabs gain in DFT.", "check_against_measurements": {"summary": "The works were compared with published values for 30 pairs. The 6 pairs of solid elements, whose values rest on estimated surface energies, were 0.27 J/m² off (root mean square), but the 24 of a metal on a carbide, nitride or boride, mostly measured as liquid drops and then raised by 28% (the median by which the solid metals' calculated surface energies exceed their liquids' measured surface tensions), were 1.3 J/m² too high on average, and their differences hardly beat predicting none (1.15 against 1.26 J/m²). The work functions of 41 faces, nearly all of elements, were 0.31 eV off, and 0.11 eV too low on average. Works between other compounds, and the distance, are unchecked. About a fifth of the library was added after this comparison: most of its magnets, ordered alloys and semimetals, every crystal of over 24 atoms, and those with Pr, Nd or a noble gas.", "properties": {"work of separation": {"bar": "missed, with an error in a change of 1.18 J/m², against a bar of 0.45 and 1.44 for predicting no change", "least_change_taken_as_resolved": "1.45 J/m²"}, "contact potential": {"bar": "missed, with an error in a change of 0.41 eV, against a bar of 0.30 and 0.82 for predicting no change", "least_change_taken_as_resolved": "0.45 eV"}}}, "known_limit": "Where our DFT code holds a lanthanide's 4f shell in the core, it uses pslibrary's PAW files with an added f projector. That projector was set by agreement with VASP, so a repeat in VASP isn't wholly independent.", "warnings": ["The 4f electrons of Er are held in the core, as for a trivalent atom, by pslibrary's PAW files with an added f projector that was set by agreement with VASP.", "Nothing tests how far the two crystals would react in time, or whether this interface could be grown. Other faces, endings or oxygen contents can give very different values."], "caution": "Some of these results are doubtful; see the notes after them.", "substrate": {"formula": "Nb3B4", "space_group": "Immm", "lattice_lengths_A": [3.141, 3.298, 14.069], "face": "(001)", "cells_in_the_ending": 1, "outer_planes_before_relaxing": "Nb, B at 0.7 Å, B at 1.7 Å, Nb at 2.6 Å", "on_the_relaxed_bare_face": "each element's outermost atom lies at a depth of 0.0 Å for Nb and 0.7 Å for B", "bare_work_function_eV": 4.09}, "film": {"formula": "ErAs", "space_group": "Fm-3m", "lattice_lengths_A": [5.739, 5.739, 5.739], "face": "(100)", "cells_in_the_ending": 1, "outer_planes_before_relaxing": "ErAs, ErAs at 2.9 Å", "on_the_relaxed_bare_face": "each element's outermost atom lies at a depth of 0.0 Å for As and 0.2 Å for Er", "note": "The lattice lengths are the unstrained crystal's, and the bare levels the strained film's.", "bare_work_function_eV": 4.08}, "fit": "5 cells of ErAs(100) on 8 of Nb₃B₄(001), with [031] along [110], in 82.9 Å² and 162 atoms; the film is strained by +2.8% and −2.1% in the plane and +0.2% along its normal", "values": {"work_of_separation_J_per_m2": 2.35, "shortest_distance_across_A": 2.65, "contact_potential_eV": -0.01}, "standard_errors": {}, "definitions": {"work_of_separation_J_per_m2": "The energy to part the interface into two relaxed slabs, with the film still strained.", "shortest_distance_across_A": "The shortest distance between an atom of the substrate and one of the film.", "contact_potential_eV": "The film's work function less the substrate's, on the bare faces that join."}, "search": ["the learned potential PET-MAD, with D3's dispersion, relaxed 32 placings, and has a work of separation of 2.35 J/m² for this one", "Nb₃B₄ ends, before relaxing and in one cell of its face, in Nb, B at 0.7 Å, B at 1.7 Å, Nb at 2.6 Å", "ErAs ends, before relaxing and in one cell of its face, in ErAs, ErAs at 2.9 Å", "the potential has no spin, and was given Y in place of Er"], "other_endings": [], "bonding": "shortest distance across 2.65 Å (As–Nb, the film's atom first); contacts within 1.17 times their covalent radii and 0.7 Å of both atoms' shortest: As–Nb 13.3 per nm² at 2.65–3.30 Å, Er–Nb 9.7 per nm² at 2.99–3.34 Å, Er–B 1.2 per nm² at 3.03 Å", "structure": {"cell_A": [[6.282, 6.596, 0.0], [-6.282, 6.596, 0.0], [0.0, 0.0, 40.32]], "symbols": "Nb B B Nb B B Nb Nb B B Nb B B Nb Nb B B Nb B B Nb Nb B B Nb B B Nb Nb B B Nb B B Nb Nb B B Nb B B Nb Nb B B Nb B B Nb Nb B B Nb B B Nb Nb B B Nb B B Nb Nb B B Nb B B Nb Nb B B Nb B B Nb Nb B B Nb B B Nb Nb B B Nb B B Nb Nb B B Nb B B Nb Nb B B Nb B B Nb Nb B B Nb B B Nb Er As Er As Er As Er As Er As Er As Er As Er As Er As Er As Er As Er As Er As Er As Er As Er As Er As Er As Er As Er As Er As Er As Er As Er As Er As", "substrate_atoms": 112, "positions_from_the_learned_potential_A": [[-3.14, 4.95, 6.97], [-1.57, 6.59, 7.67], [-3.14, 6.59, 8.61], [-1.57, 4.95, 9.52], [-0.0, 6.6, 10.42], [-1.57, 3.3, 11.37], [-0.0, 4.95, 12.1], [-1.57, 6.6, 13.93], [-3.14, 4.95, 14.67], [-1.58, 4.95, 15.61], [3.13, 9.88, 16.52], [-1.59, 4.93, 17.43], [-0.06, 4.95, 18.34], [-1.65, 3.2, 19.12], [-3.14, 8.24, 6.97], [-1.57, 9.89, 7.67], [3.14, 3.3, 8.61], [-1.57, 8.24, 9.52], [-0.0, 9.89, 10.42], [-1.57, 6.6, 11.37], [-0.0, 8.25, 12.1], [-1.57, 9.89, 13.93], [-3.14, 8.25, 14.66], [-1.56, 8.25, 15.62], [-3.13, 6.61, 16.52], [-1.56, 8.27, 17.46], [0.0, 8.25, 18.49], [-1.64, 6.61, 19.1], [-0.0, 1.65, 6.97], [1.57, 3.29, 7.67], [-0.0, 3.3, 8.61], [1.57, 1.65, 9.52], [3.14, 3.3, 10.42], [-4.71, 6.6, 11.37], [-3.14, 8.25, 12.1], [1.57, 3.3, 13.93], [0.0, 1.65, 14.66], [-4.71, 8.25, 15.61], [-6.28, 6.59, 16.52], [1.58, 1.67, 17.41], [-3.14, 8.32, 18.33], [-4.62, 6.7, 19.12], [-0.0, 4.95, 6.97], [1.57, 6.59, 7.67], [-0.0, 6.59, 8.61], [1.57, 4.95, 9.52], [3.14, 6.6, 10.42], [1.57, 3.3, 11.37], [3.14, 4.95, 12.1], [1.57, 6.6, 13.93], [-0.0, 4.95, 14.66], [1.56, 4.95, 15.61], [-0.0, 3.3, 16.52], [1.55, 4.96, 17.41], [3.14, 4.95, 18.33], [1.46, 3.34, 19.09], [-0.0, 8.24, 6.97], [1.57, 9.89, 7.67], [-0.0, 9.89, 8.61], [1.57, 8.24, 9.52], [3.14, 9.89, 10.42], [1.57, 6.6, 11.37], [3.14, 8.25, 12.1], [1.57, 9.89, 13.93], [-0.0, 8.25, 14.67], [1.56, 8.24, 15.62], [-0.01, 6.61, 16.55], [1.56, 8.22, 17.46], [3.14, 8.17, 18.33], [1.56, 6.53, 19.12], [-0.0, 11.54, 6.97], [-4.71, 6.59, 7.67], [6.28, 6.59, 8.61], [1.57, 11.54, 9.52], [-3.14, 6.6, 10.42], [1.57, 9.9, 11.37], [-3.14, 4.95, 12.1], [-4.71, 6.6, 13.93], [0.0, 11.54, 14.66], [-4.71, 4.95, 15.61], [0.01, 9.88, 16.55], [-4.7, 4.96, 17.43], [-3.14, 4.95, 18.32], [1.64, 9.88, 19.1], [3.14, 4.95, 6.97], [4.71, 6.59, 7.67], [3.14, 6.59, 8.61], [4.71, 4.95, 9.52], [6.28, 6.6, 10.42], [-1.57, 9.9, 11.37], [-0.0, 11.54, 12.1], [4.71, 6.6, 13.93], [3.14, 4.95, 14.66], [-1.56, 11.54, 15.61], [3.14, 3.31, 16.53], [-1.56, 11.53, 17.41], [0.06, 11.55, 18.33], [-1.55, 9.96, 19.12], [3.14, 8.24, 6.97], [-1.57, 3.29, 7.67], [3.14, 9.89, 8.61], [4.71, 8.24, 9.52], [-0.0, 3.3, 10.42], [4.71, 6.6, 11.37], [0.0, 1.65, 12.1], [-1.57, 3.3, 13.93], [3.14, 8.24, 14.66], [4.71, 8.24, 15.61], [3.14, 6.59, 16.53], [4.7, 8.23, 17.41], [0.0, 1.65, 18.25], [4.83, 6.56, 19.09], [0.01, 8.24, 33.2], [1.27, 5.6, 33.35], [1.27, 5.6, 30.4], [0.01, 8.24, 30.37], [0.01, 8.24, 27.48], [1.27, 5.6, 27.48], [1.28, 5.62, 24.55], [0.01, 8.24, 24.52], [0.01, 8.24, 21.57], [1.43, 5.52, 21.59], [3.78, 6.92, 33.2], [-1.25, 10.88, 33.35], [-1.25, 10.88, 30.4], [3.78, 6.92, 30.37], [3.78, 6.92, 27.48], [-1.24, 10.88, 27.48], [-1.26, 10.86, 24.55], [3.79, 6.95, 24.62], [3.71, 7.1, 21.84], [-1.41, 10.96, 21.6], [-1.25, 4.28, 33.2], [0.01, 1.64, 33.35], [0.01, 1.64, 30.4], [-1.25, 4.28, 30.37], [-1.24, 4.28, 27.48], [0.01, 1.64, 27.48], [0.01, 1.64, 24.66], [-1.22, 4.27, 24.61], [-1.09, 4.4, 21.83], [0.01, 1.64, 20.92], [2.52, 2.96, 33.2], [-2.5, 6.92, 33.35], [-2.5, 6.92, 30.4], [2.52, 2.96, 30.37], [2.53, 2.96, 27.48], [-2.5, 6.92, 27.48], [-2.49, 6.9, 24.56], [2.51, 2.94, 24.62], [2.59, 2.79, 21.84], [-2.6, 6.78, 21.58], [-5.02, 5.6, 33.2], [2.52, 9.56, 33.35], [2.52, 9.56, 30.4], [-5.02, 5.6, 30.37], [-5.01, 5.6, 27.48], [2.53, 9.56, 27.48], [2.51, 9.58, 24.56], [-5.04, 5.61, 24.62], [-5.17, 5.49, 21.84], [2.62, 9.7, 21.58]], "relaxed_positions_A": [[-3.14, 4.95, 6.97], [-1.57, 6.59, 7.67], [-3.14, 6.59, 8.61], [-1.57, 4.95, 9.52], [-0.0, 6.6, 10.42], [-1.57, 3.3, 11.37], [0.0, 4.95, 12.1], [-1.57, 6.6, 13.93], [-3.14, 4.95, 14.67], [-1.57, 4.95, 15.63], [3.14, 9.89, 16.53], [-1.59, 4.93, 17.47], [-0.06, 4.96, 18.38], [-1.63, 3.21, 19.14], [-3.14, 8.24, 6.97], [-1.57, 9.89, 7.67], [3.14, 3.3, 8.61], [-1.57, 8.24, 9.52], [-0.0, 9.89, 10.42], [-1.57, 6.6, 11.37], [0.0, 8.25, 12.1], [-1.57, 9.89, 13.93], [-3.14, 8.25, 14.67], [-1.56, 8.25, 15.65], [-3.14, 6.6, 16.53], [-1.56, 8.26, 17.5], [0.0, 8.25, 18.51], [-1.63, 6.6, 19.13], [-0.0, 1.65, 6.97], [1.57, 3.29, 7.67], [-0.0, 3.3, 8.61], [1.57, 1.65, 9.52], [3.14, 3.3, 10.42], [-4.71, 6.6, 11.37], [-3.14, 8.25, 12.1], [1.57, 3.3, 13.93], [0.0, 1.65, 14.67], [-4.71, 8.25, 15.63], [-6.29, 6.59, 16.52], [1.58, 1.66, 17.45], [-3.14, 8.32, 18.38], [-4.65, 6.69, 19.14], [-0.0, 4.95, 6.97], [1.57, 6.59, 7.67], [-0.0, 6.59, 8.61], [1.57, 4.95, 9.52], [3.14, 6.6, 10.42], [1.57, 3.3, 11.37], [3.14, 4.95, 12.1], [1.57, 6.6, 13.93], [-0.0, 4.95, 14.67], [1.57, 4.95, 15.63], [0.01, 3.31, 16.52], [1.56, 4.96, 17.45], [3.14, 4.95, 18.35], [1.48, 3.33, 19.12], [-0.0, 8.24, 6.97], [1.57, 9.89, 7.67], [-0.0, 9.89, 8.61], [1.57, 8.24, 9.52], [3.14, 9.89, 10.42], [1.57, 6.6, 11.37], [3.14, 8.25, 12.1], [1.57, 9.89, 13.93], [0.0, 8.25, 14.68], [1.56, 8.24, 15.65], [-0.0, 6.6, 16.55], [1.56, 8.23, 17.5], [3.14, 8.17, 18.38], [1.56, 6.53, 19.14], [-0.0, 11.54, 6.97], [-4.71, 6.59, 7.67], [6.28, 6.59, 8.61], [1.57, 11.54, 9.52], [-3.14, 6.6, 10.42], [1.57, 9.9, 11.37], [-3.14, 4.95, 12.1], [-4.71, 6.6, 13.93], [0.0, 11.54, 14.67], [-4.71, 4.95, 15.63], [0.01, 9.89, 16.55], [-4.69, 4.96, 17.47], [-3.14, 4.95, 18.35], [1.63, 9.89, 19.13], [3.14, 4.95, 6.97], [4.71, 6.59, 7.67], [3.14, 6.59, 8.61], [4.71, 4.95, 9.52], [6.28, 6.6, 10.42], [-1.57, 9.9, 11.37], [0.0, 11.54, 12.1], [4.71, 6.6, 13.93], [3.14, 4.95, 14.67], [-1.57, 11.54, 15.63], [3.14, 3.3, 16.53], [-1.56, 11.53, 17.45], [0.06, 11.54, 18.38], [-1.56, 9.96, 19.14], [3.14, 8.24, 6.97], [-1.57, 3.29, 7.67], [3.14, 9.89, 8.61], [4.71, 8.24, 9.52], [-0.0, 3.3, 10.42], [4.71, 6.6, 11.37], [0.0, 1.65, 12.1], [-1.57, 3.3, 13.93], [3.14, 8.24, 14.67], [4.71, 8.24, 15.63], [3.15, 6.59, 16.53], [4.7, 8.24, 17.45], [0.0, 1.65, 18.27], [4.81, 6.56, 19.12], [0.0, 8.25, 33.12], [1.26, 5.61, 33.27], [1.26, 5.6, 30.32], [0.0, 8.24, 30.29], [0.01, 8.24, 27.4], [1.26, 5.6, 27.4], [1.27, 5.63, 24.54], [0.01, 8.24, 24.47], [0.0, 8.24, 21.54], [1.42, 5.52, 21.59], [3.77, 6.93, 33.12], [-1.25, 10.88, 33.27], [-1.25, 10.88, 30.32], [3.77, 6.93, 30.29], [3.78, 6.92, 27.4], [-1.25, 10.88, 27.4], [-1.26, 10.86, 24.54], [3.79, 6.95, 24.57], [3.68, 7.12, 21.83], [-1.41, 10.96, 21.6], [-1.25, 4.29, 33.12], [0.0, 1.65, 33.27], [0.0, 1.65, 30.32], [-1.25, 4.29, 30.29], [-1.25, 4.28, 27.4], [0.01, 1.64, 27.4], [0.01, 1.64, 24.65], [-1.23, 4.27, 24.57], [-1.1, 4.43, 21.82], [0.0, 1.65, 20.93], [2.51, 2.97, 33.12], [-2.51, 6.92, 33.27], [-2.51, 6.92, 30.32], [2.52, 2.97, 30.29], [2.52, 2.96, 27.4], [-2.51, 6.92, 27.4], [-2.5, 6.91, 24.55], [2.5, 2.94, 24.57], [2.61, 2.77, 21.83], [-2.62, 6.78, 21.59], [-5.02, 5.61, 33.12], [2.52, 9.56, 33.27], [2.52, 9.56, 30.32], [-5.02, 5.61, 30.29], [-5.02, 5.6, 27.4], [2.52, 9.56, 27.4], [2.51, 9.57, 24.55], [-5.04, 5.62, 24.57], [-5.17, 5.46, 21.82], [2.63, 9.7, 21.59]], "largest_force_eV_per_A": 0.031}, "notes_on_the_results": {"warnings": ["ErAs has few states at its Fermi level, which its faces, strain or doping can therefore move, and it's calculated without spin–orbit coupling."]}, "run_times": ["structure search with the learned potential PET-MAD and D3 (162 atoms): 129 s on 16 vCPUs (AMD EPYC).", "r²SCAN+rVV10 relaxation of a slab in our DFT code, 3 runs (50 to 162 atoms): 71 to 437 s each on 16 vCPUs (Intel Xeon).", "r²SCAN+rVV10 single point of a slab in our DFT code (162 atoms): 387 s on 60 vCPUs (Intel Xeon).", "r²SCAN+rVV10 single point of a slab in our DFT code, 2 runs (50 to 112 atoms): 88 to 172 s each on 16 vCPUs (Intel Xeon)."]}